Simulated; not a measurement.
{"material": "amorphous Hf₄₈Ti₁₉Ta₁₈Si₁₅ oxide", "family": "amorphous high-κ oxides", "design": {"base": "Hf", "second": "Si", "second_percent": 15, "third": "Ti", "third_percent": 19, "fourth": "Ta", "fourth_percent": 18, "nitrogen": 0}, "nominal_atomic_percent": {"Hf": 15.53, "O": 67.64, "Si": 4.85, "Ta": 5.83, "Ti": 6.15}, "method": "One cell of this glass, which learned potentials quenched from the melt and DFT then relaxed. One cell's values scatter about the glass's. Springs kept the hot anions from pairing. So fast a quench leaves more disorder than a real glass has, and the composition may really crystallise or unmix. VASP then calculated the cells in r²SCAN+rVV10 at one k-point, without spin. A cell counts as relaxed if no force is over 0.15 eV/Å. A learned potential proposes how the ions follow a strain or a field, and directions in which it slides are pinned. That can leave one cell's modulus a fifth too high. The moduli are Voigt's averages, an upper bound. Neighbours are counted within 1.32 times the cation's usual distance to its three nearest anions, and their means are over the cations. The mean bond length averages each kind of bond's median. The formation energy is from the elements' crystals and molecules, whose runs had their own cutoff and k-meshes, with no correction. The electrons' responses are plain r²SCAN's. The spectrum is of independent electrons on a finer mesh, with the empty bands raised by HSE06's shift. Tauc's line is fitted where α is 30,000 to 200,000 per cm, and no gap is given where it ends well below the cells' lowest transitions. The index is at 633 nm, from ε∞ in a finite field, with that spectrum's dispersion.", "check_against_measurements": {"summary": "Against measurements on dense films and bulk glasses of oxides and oxynitrides, this method's mean error, and its root-mean-square error in a change, were: density 1% low and 5% (45 cases); Young's modulus 18% low and 21% (29 cases); index 1% high and 3% (34 cases); dielectric constant κ 3% low and 37% (76 cases); Tauc gap 13% low and 23% (31 cases, and 1 with no value). Over amorphous materials of all sorts, they were 1% high and 2% for 50 bond lengths, and 1% high and 13% for 53 coordination numbers. No formation energy or thermal conductivity was compared.", "properties": {"density": {"bar": "met", "least_change_taken_as_resolved": "12%"}, "Young's modulus": {"bar": "missed, with an error in a change of 21% (23% among films), against a bar of 11% and 64% for predicting no change", "least_change_taken_as_resolved": "26%"}, "refractive index": {"bar": "missed, with an error in a change of 4.1% among films, against a bar of 3.5% and 19% for predicting no change", "least_change_taken_as_resolved": "7%"}, "dielectric constant κ": {"bar": "missed, with an error in a change of 37% (45% among films), against a bar of 15% and 90% for predicting no change", "least_change_taken_as_resolved": "57%"}, "Tauc gap": {"bar": "missed, with an error in a change of 23%, against a bar of 9% and 39% for predicting no change", "least_change_taken_as_resolved": "26%"}, "mean bond length": {"bar": "missed, with an error in a change of 2.7% among films, against a bar of 2% and 22% for predicting no change", "least_change_taken_as_resolved": "4%"}, "mean coordination number": {"bar": "missed, with an error in a change of 13% (15% among films), against a bar of 10% and 69% for predicting no change", "least_change_taken_as_resolved": "17%"}}}, "atoms_in_the_cell": {"Hf": 16, "O": 69, "Si": 5, "Ta": 6, "Ti": 6}, "density_g_per_cm3": 7.101, "youngs_modulus_gpa": 106.244, "mean_coordination": 5.545, "mean_bond_length_angstrom": 1.99, "formation_energy_ev_per_atom": -3.374, "static_dielectric_constant": 18.328, "refractive_index": 2.06, "tauc_gap_ev": 4.234, "bulk_modulus_gpa": 97.613, "shear_modulus_gpa": 40.287, "electronic_dielectric_constant": 4.097, "hse06_gap_between_levels_at_gamma_ev": 4.307, "failures": [], "structure_from_the_learned_potential": {"cubic_cell_side_angstrom": 10.891, "positions_angstrom": {"Hf": [[1.638, 1.573, 1.166], [7.869, 8.439, 2.009], [4.392, 9.845, 2.214], [1.441, 0.593, 8.371], [4.395, 0.55, 10.076], [10.46, 9.281, 6.203], [6.059, 8.647, 9.955], [1.564, 5.353, 7.311], [10.742, 3.438, 9.27], [1.424, 8.569, 9.451], [0.831, 8.679, 2.113], [3.499, 4.67, 4.879], [8.589, 4.82, 5.055], [6.24, 10.578, 7.339], [5.189, 6.227, 2.333], [9.097, 9.885, 9.466]], "O": [[1.761, 1.573, 4.542], [0.479, 2.305, 7.685], [9.627, 8.345, 7.929], [1.684, 3.821, 5.715], [8.161, 6.436, 9.253], [4.608, 4.38, 3.118], [8.408, 5.745, 6.919], [0.824, 6.932, 8.324], [6.653, 3.924, 8.648], [8.981, 2.756, 8.51], [4.497, 6.447, 4.375], [4.879, 9.859, 8.773], [9.728, 8.54, 2.295], [7.69, 1.205, 4.649], [10.613, 5.165, 4.382], [4.195, 2.795, 5.058], [1.789, 4.238, 9.065], [6.051, 4.523, 1.203], [2.067, 4.517, 3.379], [0.782, 7.325, 0.412], [7.339, 9.314, 8.514], [5.586, 6.782, 9.108], [2.052, 6.254, 5.51], [10.642, 7.378, 5.609], [9.817, 3.013, 5.421], [0.687, 9.531, 4.25], [8.248, 4.057, 3.142], [1.193, 9.522, 7.673], [6.964, 3.722, 5.494], [5.926, 1.237, 8.756], [3.032, 3.196, 1.34], [4.217, 4.496, 9.882], [3.285, 2.094, 9.05], [5.908, 9.058, 5.99], [5.217, 7.368, 0.583], [2.886, 8.812, 1.8], [7.291, 10.108, 2.946], [3.811, 10.603, 3.991], [9.597, 0.431, 3.243], [7.604, 6.64, 4.547], [8.302, 3.438, 0.125], [10.207, 0.176, 8.194], [10.586, 4.815, 7.51], [3.531, 4.463, 7.331], [0.537, 2.428, 2.657], [1.13, 7.05, 3.182], [0.686, 1.89, 10.327], [3.591, 0.776, 1.179], [1.051, 10.776, 2.026], [9.611, 5.8, 1.384], [7.865, 8.848, 0.076], [3.065, 7.402, 9.627], [2.464, 10.505, 9.826], [5.729, 2.006, 2.958], [10.359, 5.394, 9.907], [10.626, 0.468, 5.741], [8.72, 9.639, 5.179], [8.242, 0.722, 10.131], [7.96, 0.784, 7.138], [5.825, 6.266, 6.564], [5.39, 10.045, 0.407], [5.763, 2.15, 0.127], [5.649, 8.19, 3.106], [1.021, 4.71, 0.93], [10.795, 9.491, 10.393], [3.373, 5.842, 1.305], [2.817, 0.511, 6.905], [5.403, 0.912, 5.897], [7.236, 6.49, 1.943]], "Si": [[0.677, 6.524, 4.604], [0.026, 5.911, 0.455], [2.39, 4.634, 1.783], [8.313, 10.729, 4.033], [3.331, 3.701, 8.799]], "Ta": [[7.292, 2.26, 9.709], [9.593, 1.643, 6.887], [6.833, 5.663, 8.111], [8.022, 4.745, 1.484], [3.455, 1.019, 5.268], [6.005, 7.455, 5.091]], "Ti": [[4.163, 6.287, 10.358], [0.402, 0.369, 3.788], [0.6, 3.366, 4.351], [9.74, 6.472, 8.214], [6.234, 2.232, 4.774], [4.997, 2.967, 1.682]]}}, "structure_relaxed_by_dft": {"cubic_cell_side_angstrom": 10.857, "positions_angstrom": {"Hf": [[1.638, 1.548, 1.155], [7.842, 8.405, 2.022], [4.404, 9.828, 2.21], [1.407, 0.594, 8.37], [4.387, 0.522, 10.045], [10.422, 9.276, 6.219], [6.055, 8.603, 9.906], [1.542, 5.308, 7.281], [10.685, 3.433, 9.284], [1.431, 8.528, 9.41], [0.841, 8.666, 2.091], [3.502, 4.666, 4.87], [8.57, 4.823, 5.029], [6.225, 10.549, 7.315], [5.182, 6.186, 2.314], [9.08, 9.846, 9.487]], "O": [[1.784, 1.586, 4.473], [0.46, 2.304, 7.683], [9.606, 8.317, 7.948], [1.672, 3.801, 5.689], [8.104, 6.4, 9.216], [4.601, 4.342, 3.114], [8.373, 5.756, 6.882], [0.833, 6.899, 8.29], [6.603, 3.889, 8.621], [8.941, 2.744, 8.476], [4.473, 6.436, 4.328], [4.867, 9.807, 8.734], [9.703, 8.531, 2.302], [7.666, 1.241, 4.616], [10.58, 5.165, 4.367], [4.184, 2.793, 5.072], [1.766, 4.207, 9.045], [6.044, 4.478, 1.212], [2.067, 4.517, 3.37], [0.781, 7.313, 0.396], [7.339, 9.313, 8.488], [5.559, 6.748, 9.053], [2.045, 6.233, 5.494], [10.599, 7.367, 5.617], [9.781, 3.013, 5.381], [0.687, 9.482, 4.268], [8.22, 4.025, 3.146], [1.185, 9.5, 7.647], [6.941, 3.742, 5.502], [5.897, 1.227, 8.731], [3.015, 3.175, 1.332], [4.196, 4.463, 9.876], [3.267, 2.07, 9.047], [5.877, 9.039, 5.971], [5.221, 7.322, 0.562], [2.898, 8.787, 1.777], [7.265, 10.098, 2.924], [3.799, 10.535, 3.995], [9.588, 0.446, 3.242], [7.595, 6.642, 4.51], [8.327, 3.43, 0.098], [10.135, 0.153, 8.135], [10.526, 4.783, 7.503], [3.523, 4.441, 7.314], [0.542, 2.468, 2.604], [1.114, 7.033, 3.159], [0.673, 1.857, 10.287], [3.604, 0.776, 1.197], [1.063, 10.741, 2.046], [9.589, 5.797, 1.422], [7.862, 8.789, 0.078], [3.085, 7.403, 9.584], [2.473, 10.464, 9.804], [5.665, 1.942, 2.966], [10.31, 5.395, 9.884], [10.637, 0.483, 5.733], [8.68, 9.642, 5.182], [8.233, 0.718, 10.121], [7.906, 0.83, 7.096], [5.78, 6.235, 6.506], [5.401, 9.999, 0.398], [5.762, 2.13, 0.137], [5.652, 8.165, 3.071], [1.015, 4.696, 0.908], [10.813, 9.502, 10.384], [3.366, 5.82, 1.302], [2.785, 0.535, 6.891], [5.391, 0.906, 5.87], [7.218, 6.455, 1.925]], "Si": [[0.671, 6.529, 4.595], [0.015, 5.905, 0.464], [2.376, 4.616, 1.774], [8.286, 10.721, 4.014], [3.315, 3.674, 8.779]], "Ta": [[7.273, 2.25, 9.673], [9.556, 1.667, 6.858], [6.783, 5.624, 8.046], [8.005, 4.714, 1.479], [3.456, 1.008, 5.259], [5.983, 7.454, 5.044]], "Ti": [[4.149, 6.258, 10.32], [0.42, 0.347, 3.821], [0.599, 3.365, 4.302], [9.692, 6.453, 8.192], [6.206, 2.257, 4.767], [4.967, 2.916, 1.68]]}}, "run_times": ["melt and quench on the learned potential PET-MAD-S 1.6 (with VASP's single points, to correct its pressure), 6 runs (99 to 102 atoms): 5,810 to 8,485 s each on 4 vCPUs (AMD EPYC).", "r²SCAN+rVV10 relaxation in VASP, 6 runs (99 to 102 atoms): 417 to 1,725 s each on 16 vCPUs (AMD EPYC, Intel Xeon).", "r²SCAN response to a field in VASP, 4 runs (99 to 102 atoms): 1,470 to 3,064 s each on 16 vCPUs (AMD EPYC, Intel Xeon).", "r²SCAN+rVV10 force constants in VASP, 4 runs (99 to 102 atoms): 633 to 1,014 s each on 16 vCPUs (Intel Xeon).", "r²SCAN+rVV10 elastic constants in VASP, 6 runs (99 to 102 atoms): 1,276 to 3,030 s each on 16 vCPUs (AMD EPYC, Intel Xeon).", "HSE06 levels in VASP, 4 runs (99 to 102 atoms): 196 to 239 s each on 16 vCPUs (AMD EPYC, Intel Xeon).", "r²SCAN optical spectrum in VASP, 4 runs (99 to 102 atoms): 761 to 959 s each on 16 vCPUs (AMD EPYC).", "r²SCAN response to a field in VASP (again, by damped steps, as the Born charges had missed their sum rule) (102 atoms): 4,644 s on 16 vCPUs (AMD EPYC)."]}